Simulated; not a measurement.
{"formula": "Pd5PtBi2", "space_group": "Pbam", "property": "optical response and colour of a metal", "method": {"name": "r²SCAN", "program": "dft", "known_error": "In our tests on 21 metals, its reflectance near 633 nm missed the measured one by 4 percentage points in the median, but by 19 to 28 in copper, TiN and AuAl₂, and in an earlier test by 38 in VN."}, "notes": ["The spectrum is that of independent particles, without local fields or spin–orbit coupling. The free electrons' damping isn't calculated, but taken as 0.1 eV. The transitions between bands are smeared by 0.1 eV, and their lifetimes, which would smooth peaks and dips, are left out.", "A reflectance is a flat surface's at normal incidence, and the colour is that of its mirror reflection in daylight. They and ε are means over polarisations. The film is free-standing and has that mean ε, and the sunlight is AM1.5G. The sphere is far smaller than the wavelength, and a value for a range is a mean over photon energy.", "The lowest plasmon is taken as the first energy at which ε₁ rises through zero with an ε₂ under 2, or under 5 if that zero is sharp. The strongest peak of energy loss can lie far higher. Over 8 eV ε₁ often grazes zero, so the plasmon can be many eV wide, and another zero could have counted. Its energy hasn't been tested against measurement."], "structure": {"cell": {"a": 5.799, "b": 11.586, "c": 4.119}, "sites": [["Pd", "2a", 0, 0, 0], ["Pd", "4g", 0.0062, 0.2509, 0], ["Pd", "4h", 0.2465, 0.6243, 0.5], ["Pt", "2c", 0, 0.5, 0], ["Bi", "4h", 0.2469, 0.8743, 0.5]], "relaxed_in": "r²SCAN", "starting_structure": "a calculated one from the Alexandria database"}, "values": {"unscreened_plasma_energy_of_free_electrons_eV": 3.82, "polarisation_of_plasmon_and_onset": "none, as they are those of the mean ε", "lowest_plasmon_eV": 18.27, "interband_onset_eV": null, "reflectance_percent": {"450 nm": 63, "550 nm": 65, "633 nm": 67, "650 nm": 66}, "permittivity_at_633_nm": {"ε1": -1.4, "ε2": 47}, "interband_ε2": {"0.5 eV": 40, "0.75 eV": 21, "1 eV": 21, "1.25 eV": 17, "1.5 eV": 19, "2 eV": 43, "3 eV": 13, "5 eV": 8.2}, "plasmonic_quality_−ε1/ε2_at_633_nm": 0.03, "colour_CIELAB": {"L*": 85, "a*": 0, "b*": 3, "C*": 3}, "sunlight_absorbed_by_an_opaque_piece_percent": 40, "daylight_through_a_10_nm_film_percent": 13, "width_of_hyperbolic_range_eV": 0.0, "absorption_of_a_small_sphere_in_water_um2_per_um3": {"400 to 700 nm": 12, "700 to 1350 nm": 4.3}, "mean_interband_ε2_from_800_to_2500_nm": 21}, "ground_state": {"method": "r²SCAN", "program": "dft", "energy_above_hull_meV_per_atom": 51, "magnetic_order": "none"}, "notes_on_the_results": {"notes": ["The mean ε₁ first rises through zero at 1.04 eV, but with an ε₂ of 22 that is too damped to count as a plasmon. The lowest zero that is sharp, or has little loss, is the plasmon at 18.27 eV.", "Up to 8 eV, the mean ε₂ of the transitions between bands has a local peak of 50 at 1.9 eV. It is already over 1 at 0.3 eV, the lowest energy that is looked at, so no onset is given. A clear window, in which it stays under 1 just above the plasmon, is looked for only where the plasmon lies under 5 eV.", "The absorption of a small sphere of it in water has no strong, clear peak between 0.5 and 5 eV, but rises to 59 μm² per μm³ by 5 eV. The sphere's plasmon needs ε₁ near −3.5 and a small ε₂.", "From 0.98 eV to 1.13 eV, ε₁ is negative for one polarisation and positive for another. But to count as hyperbolic it has to be larger in size than ε₂ in both, and no such range is 0.05 eV wide. Within that stretch it comes nearest at 1.06 eV, where ε is 1.7 + 22i along a, 2.7 + 21i along b and −2.6 + 21i along c."]}, "run_times": {"this_property": ["r²SCAN single point with independent-particle optics (16 atoms, 216 k-points, 283 bands, k·p interpolation between the k-points): 11 min on 4 vCPUs (Intel Xeon)."]}}